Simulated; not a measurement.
{"formula": "KBi2Cl8", "space_group": "Cmmm", "property": "Bader charges", "method": {"name": "r²SCAN+rVV10, with Bader's analysis of the density", "program": "our DFT code", "known_error": "In our tests on over 100 crystals, our DFT code's and VASP's mean charges of an element differed by 0.01 e in the median, and by about 0.3 e at most, in perchlorates, where our DFT code's match a calculation with all the electrons."}, "notes": ["Sites are numbered by element in the order of the structure's list, and are given only where an element's atoms differ by 0.05 e or more.", "A Bader charge is not an oxidation state: in a salt it's usually smaller, and in an alloy it also counts how the atoms share the space.", "Our own script averages the atoms' charges, and gives any maximum of the density on a bond between two like atoms of a non-metal or metalloid to those atoms.", "Electrons between the atoms, as in an electride, count as an atom's unless the density has a maximum there.", "The values leave out spin–orbit coupling."], "caution": "The crystal's structure or ground state is in some doubt; see the notes after the results.", "values": {"mean_charges_e": {"K": 0.91, "Bi": 1.8, "Cl": -0.56}, "charges_of_unlike_sites_e": {"Cl1": -0.64, "Cl2": -0.35, "Cl3": -0.63}, "mean_basin_volumes_Å3": {"K": 23.6, "Bi": 19.0, "Cl": 29.4}}, "structure": {"cell": {"a": 8.571, "b": 13.368, "c": 5.288}, "sites": [["K", "2a", 0, 0, 0], ["Bi", "4j", 0, 0.2962, 0.5], ["Cl", "4i", 0, 0.2484, 0], ["Cl", "4l", 0, 0.5, 0.2445], ["Cl", "8q", 0.1888, 0.1313, 0.5]], "relaxed_in": "r²SCAN+rVV10", "starting_structure": "a calculated one from the Alexandria database"}, "ground_state": {"method": "r²SCAN+rVV10", "program": "our DFT code", "energy_above_hull_meV_per_atom": 51, "magnetic_order": "none"}, "notes_on_the_results": {"notes": ["The basins leave out 2% of the cell, where the density is under 0.001 electrons per bohr³.", "The remaining notes are on the crystal's structure and ground state.", "The ground state's Fermi level lies about 1.3 eV below a gap of about 0.6 eV, with 1 hole between them for every 11 atoms.", "By the formula's charges, its Bi has a partly filled s shell, so in the real crystal those ions may split into two valences and open a gap. In our tests BaBiO₃, SrBiO₃ and BiO₂ were metals with one Bi site, but had gaps in lower forms with two."]}, "run_times": {"this_property": ["Our DFT code, r²SCAN+rVV10 single point with Bader charges (11 atoms, 300 k-points): 15 s on 16 vCPUs (Intel Xeon)."]}}